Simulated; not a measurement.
{"formula": "RbMgPO4", "space_group": "Pnma", "property": "relaxed structure and formation energy", "method": {"name": "r²SCAN", "program": "dft", "known_error": "On oxides and halides in our tests, it missed measured formation enthalpies by 0.07 eV per atom and volumes by 1% on average. Its competing phases and elements may have used any of our builds. Put on one zero, their energies agreed within 0.13 meV per atom in nine of ten, but about one magnetic run in fifty ended in another state."}, "notes": ["The hull is built from a list of measured and predicted phases of these elements, in the same method. Most of those were relaxed by a learned potential and then loosely by DFT, which in a few left the potential's cell as it was.", "A label such as O1 counts that element's sites, in the structure's order.", "The formation energy is relative to bcc Rb, hcp Mg, black P (measured enthalpies usually start from red P or else from white P, which lies higher) and O₂ molecules.", "A real form can lie above another if it is made at high pressure or temperature. DFT can also misrank two forms, as r²SCAN puts rutile above anatase, and hcp Co above bcc.", "The gap in r²SCAN is typically 20 to 30% too narrow, by our tests."], "caution": "Some of these results are doubtful; see the notes after them.", "structure": {"cell": {"a": 8.652, "b": 5.536, "c": 9.628}, "sites": [["Rb", "4c", 0.0269, 0.25, 0.1825], ["Mg", "4c", 0.33, 0.25, 0.8971], ["P", "4c", 0.2232, 0.25, 0.56], ["O", "4c", 0.0487, 0.25, 0.5812], ["O", "4c", 0.3091, 0.25, 0.6992], ["O", "8d", 0.2262, 0.5247, -0.023]], "relaxed_in": "r²SCAN", "before_relaxation": {"source": "a calculated one from the Materials Project", "space_group": "Pnma", "cell": {"a": 8.92, "b": 5.517, "c": 9.927}, "sites": [["Rb", "4c", 0.0011, 0.25, 0.1811], ["Mg", "4c", 0.3253, 0.25, 0.9185], ["P", "4c", 0.2126, 0.25, 0.5851], ["O", "4c", 0.0401, 0.25, 0.5885], ["O", "4c", 0.2765, 0.25, 0.7296], ["O", "8d", 0.2286, 0.5216, 0.0097]]}}, "values": {"formation_energy_eV_per_atom": -2.705, "energy_above_hull_meV_per_atom": 13, "cohesive_energy_eV_per_atom": 5.16, "band_gap_eV": 4.94, "gap_is_direct": true, "least_direct_gap_eV": 4.94, "density_g_per_cm3": 2.95, "volume_Å3_per_atom": 16.47, "magnetic_order": "none", "dimensions_of_bonding": 3, "is_polar": false, "nearest_neighbours_Å": {"P–O": 1.52, "Mg–O": 1.9, "Rb–O": 2.95}, "neighbours": {"Rb": "8 O (6 at 2.95 to 3.11 and 2 at 3.64 Å) [3 more O at 3.76 to 3.84 Å]", "Mg": "4 O (1 at 1.90, 1 at 1.91 and 2 at 1.93 Å) [MgO₄ tetrahedron, angles 102 to 115°]", "P": "4 O (1 at 1.52, 1 at 1.53 and 2 at 1.54 Å)", "O1": "1 P at 1.52 Å, 1 Mg at 1.90 Å and 2 Rb at 3.64 Å", "O2": "1 P at 1.53 Å, 1 Mg at 1.91 Å and 2 Rb at 3.11 Å", "O3": "1 P at 1.54 Å, 1 Mg at 1.93 Å and 2 Rb at 2.95 and 3.03 Å"}, "shortest_distances_of_other_pairs_Å": {"Rb–P": 3.51, "Rb–Mg": 3.67}, "lowest_mixture_of_other_formulas": [{"formula": "RbMg4(PO4)3", "space_group": "Pnnm", "share_of_atoms": 0.714, "formation_energy_eV_per_atom": -2.812, "structure_is_by_analogy": true}, {"formula": "Rb3PO4", "space_group": "Pnma", "share_of_atoms": 0.286, "formation_energy_eV_per_atom": -2.357, "structure_is_from": "the Materials Project"}], "energy_above_that_mixture_meV_per_atom": -23}, "notes_on_the_results": {"notes": ["DFT reaches this structure both by itself and after a learned potential has taken the relaxation's first steps. Its relaxation looked for no distortion of lower symmetry, except any that an order of spins or orbitals brings. A separate calculation of its harmonic phonons, in the same method, gave an imaginary mode. That may mean that the crystal would distort at 0 K. These values are for the structure as given.", "The crystal's relaxation moved far from the starting structure.", "Through its 4 O, Mg shares corners with 4 P. Through its 4 O, P shares corners with 4 Mg. That count leaves out Rb.", "The crystal lies 13 meV per atom above another structure of this formula, one from the Materials Project in space group Pna2_1. That structure has a formation energy of −2.718 eV per atom and 15.7 Å³ per atom, and is listed with 84 atoms in its primitive cell. On its own mesh of k-points, that structure's gap is 5.3 eV in r²SCAN.", "The relaxed crystal is itself among the listed phases, one from the Materials Project, and the Materials Project or the COD lists a sample in its space group.", "No moments survive from a start with parallel spins.", "The band gap is direct, at Γ."]}, "run_times": {"relaxation_and_ground_state": ["r²SCAN single point, 2 runs (28 atoms, 24 k-points, spin-polarised): 25 to 26 s each on 4 vCPUs (AMD EPYC).", "r²SCAN single point (28 atoms, 90 k-points): 8 s on 16 vCPUs (AMD EPYC).", "r²SCAN relaxation (28 atoms, 24 k-points, 7 steps): 15 s on 16 vCPUs (AMD EPYC).", "r²SCAN relaxation (28 atoms, 12 k-points, 6 steps): 19 s on 4 vCPUs (AMD EPYC).", "r²SCAN single point with band energies (28 atoms, 24 k-points, bands at 57 k-points): 12 s on 16 vCPUs (AMD EPYC).", "r²SCAN single point with band energies (28 atoms, 24 k-points, bands at 4 k-points): 16 s on 4 vCPUs (AMD EPYC).", "Together these used 15 vCPU-minutes."]}}